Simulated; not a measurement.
{"series": "The Si vacancy on WSi2 (C11b)", "what_changes": "the face", "about": "These values are gathered from the members' own records, and the series may have further members that aren't given here. A pair of members is compared in the methods that have both. The methods disagree on it if two put it in opposite orders, each by more than any stated margin, and it's otherwise too close to tell if one is within that margin. Signs are counted likewise. A percentage is null where the mean size is within the margin. Agreement between methods doesn't show that they're right.", "quantities": [{"quantity": "its migration barrier in the easiest direction, in eV", "methods_and_checks": ["Plane-wave DFT, on the structures of each member's meta-GGA, which began from a learned potential's search. PBEsol and RPBE are single points. A migration barrier is the highest saddle of the lowest route found on which the defect advances without end, over the lowest form that has the same atoms, which needn't lie on that route. The faces are bare and relaxed, and are ideal cuts unless a note says otherwise. A plane's energy here is the mean of an ideal cut's two sides, so a single face of another plane can be lower. This method missed its lab check. The main method differed from 11 measured barriers of a metal's own adatom, on faces of Al, Cu, Ir, Rh and W, by 22% on average (9 too high), and gave no value for 1 more. Our limit for passing is 20%. Vacancies, formation energies and compounds' faces are unchecked."], "members": [{"member": "(001)"}, {"member": "(101)", "note": "Its cell has 80 sites. In r²SCAN the Si adatom on (101) forms for under 0.15 eV, so in equilibrium this face wouldn't stay as it was cut.", "r²SCAN": 1.12, "PBEsol": 1.16, "RPBE": 1.04}, {"member": "(103)", "note": "Its cell has 75 sites. In r²SCAN the Si adatom on (103) forms for under 0.15 eV, so in equilibrium this face wouldn't stay as it was cut. In r²SCAN the W vacancy on (103) forms for under 0.15 eV, so in equilibrium this face wouldn't stay as it was cut.", "r²SCAN": 0.8, "PBEsol": 0.91, "RPBE": 0.74}, {"member": "(110)", "note": "Its cell has 120 sites. In r²SCAN the Si adatom on (110) forms for under 0.15 eV, so in equilibrium this face wouldn't stay as it was cut. In r²SCAN the W vacancy on (110) forms for under 0.15 eV, so in equilibrium this face wouldn't stay as it was cut.", "r²SCAN": 0.73, "PBEsol": 0.69, "RPBE": 0.6}, {"member": "(112)", "note": "Its cell has 154 sites. Its face's top atoms have shifted, to a form that DFT puts under the ideal cut. Its lowest form, or one on its route, disturbs atoms half a cell apart, and so feels its own image. A larger cell could change its energies by more than in our tests. No wider cell was run, for its cost. In r²SCAN the Si adatom on (112) forms for under 0.15 eV, so in equilibrium this face wouldn't stay in this form.", "r²SCAN": 0.27, "PBEsol": 0.25, "RPBE": 0.23}]}, {"quantity": "its activation energy in the easiest direction, with its effective formation from the bulk at the exact composition, in eV", "methods_and_checks": ["Plane-wave DFT, on the structures of each member's meta-GGA, which began from a learned potential's search. PBEsol and RPBE are single points. A migration barrier is the highest saddle of the lowest route found on which the defect advances without end, over the lowest form that has the same atoms, which needn't lie on that route. The faces are bare and relaxed, and are ideal cuts unless a note says otherwise. A plane's energy here is the mean of an ideal cut's two sides, so a single face of another plane can be lower. This method missed its lab check. The main method differed from 11 measured barriers of a metal's own adatom, on faces of Al, Cu, Ir, Rh and W, by 22% on average (9 too high), and gave no value for 1 more. Our limit for passing is 20%. Vacancies, formation energies and compounds' faces are unchecked."], "members": [{"member": "(001)"}, {"member": "(101)", "note": "Its cell has 80 sites. In r²SCAN the Si adatom on (101) forms for under 0.15 eV, so in equilibrium this face wouldn't stay as it was cut. This crystal has few states at its Fermi level, so its defects' energies settle slowly with the cell. ", "r²SCAN": 3.26, "PBEsol": 3.22, "RPBE": 2.99}, {"member": "(103)", "note": "Its cell has 75 sites. In r²SCAN the Si adatom on (103) forms for under 0.15 eV, so in equilibrium this face wouldn't stay as it was cut. In r²SCAN the W vacancy on (103) forms for under 0.15 eV, so in equilibrium this face wouldn't stay as it was cut. This crystal has few states at its Fermi level, so its defects' energies settle slowly with the cell. ", "r²SCAN": 2.13, "PBEsol": 2.36, "RPBE": 2.02}, {"member": "(110)", "note": "Its cell has 120 sites. In r²SCAN the Si adatom on (110) forms for under 0.15 eV, so in equilibrium this face wouldn't stay as it was cut. In r²SCAN the W vacancy on (110) forms for under 0.15 eV, so in equilibrium this face wouldn't stay as it was cut. This crystal has few states at its Fermi level, so its defects' energies settle slowly with the cell. ", "r²SCAN": 2.09, "PBEsol": 2.18, "RPBE": 1.81}, {"member": "(112)", "note": "Its cell has 154 sites. Its face's top atoms have shifted, to a form that DFT puts under the ideal cut. Its lowest form, or one on its route, disturbs atoms half a cell apart, and so feels its own image. A larger cell could change its energies by more than in our tests. No wider cell was run, for its cost. In r²SCAN the Si adatom on (112) forms for under 0.15 eV, so in equilibrium this face wouldn't stay in this form. This crystal has few states at its Fermi level, so its defects' energies settle slowly with the cell. ", "r²SCAN": 1.23, "PBEsol": 1.14, "RPBE": 1.04}]}]}